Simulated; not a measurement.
{"formula": "Cs10O3Br4", "space_group": "I4/mmm", "property": "spin–orbit splittings at the band edges", "method": {"name": "r²SCAN with spin–orbit coupling", "program": "dft", "known_error": "In our tests on 11 semiconductors with no atom heavier than tellurium, r²SCAN's split-off energies were typically 5% under the measured ones (in Carrier and Wei, arXiv:cond-mat/0403409), while its gaps are usually too narrow, and its spin splittings have had only one test against measurement (Sakano et al., arXiv:1205.3005)."}, "notes": ["The bands, and so the gap, were made self-consistent with spin–orbit coupling, with no atom moved.", "The crystal has an inversion, which with time reversal keeps every level twofold, so no band's spins are split."], "caution": "The crystal's structure or ground state is in some doubt; see the notes after the results.", "structure": {"cell": {"a": 5.689, "c": 40.474}, "sites": [["Cs", "4c", 0, 0.5, 0], ["Cs", "4e", 0, 0, 0.0701], ["Cs", "4e", 0, 0, 0.2101], ["Cs", "8g", 0, 0.5, 0.137], ["O", "2a", 0, 0, 0], ["O", "4e", 0, 0, 0.1441], ["Br", "4e", 0, 0, 0.3033], ["Br", "4e", 0, 0, 0.4333]], "relaxed_in": "r²SCAN+rVV10", "starting_structure": "a calculated one from the Alexandria database"}, "values": {"r²SCAN_gap_without_the_coupling_eV": 1.0, "r²SCAN_gap_with_the_coupling_eV": 1.0, "valence_top_at": "Γ", "conduction_bottom_at": "Γ", "valence_spin_splitting_meV": 0, "valence_spin_splitting_coefficient_α_eV_Å": 0, "conduction_spin_splitting_meV": 0, "conduction_spin_splitting_coefficient_α_eV_Å": 0}, "ground_state": {"method": "r²SCAN+rVV10", "program": "dft", "energy_above_hull_meV_per_atom": 62, "magnetic_order": "none"}, "notes_on_the_results": {"notes": ["Without the coupling, neither edge is a threefold level that lies clear of the other bands, so no split-off energy is given.", "The remaining notes are on the crystal's structure and ground state.", "At its size, the gap in r²SCAN+rVV10 is typically 20 to 40% too narrow, by our tests, and can be under half the real one."]}, "run_times": {"this_property": ["r²SCAN single point, 2 runs (17 atoms): 16 s (25 k-points) and 36 s (81 k-points) on 4 vCPUs (Intel Xeon).", "r²SCAN single point with band energies (17 atoms, 25 k-points, bands at 34 k-points): 12 s on 16 vCPUs (Intel Xeon).", "r²SCAN single point with band energies, 3 runs (17 atoms, 25 k-points): from 22 s (bands at 4 k-points) to 32 s (bands at 8 k-points) on 4 vCPUs (Intel Xeon), summing to 81 s.", "r²SCAN+SOC single point with band energies (17 atoms, 25 k-points, with a search for the band edges over many further k-points): 19 s on 16 vCPUs (Intel Xeon).", "Together these used 17 vCPU-minutes."]}}